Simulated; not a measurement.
{"formula": "ScPtSb", "space_group": "F-43m", "property": "second-order optical susceptibility", "method": {"name": "r²SCAN perturbation theory to third order, for the electrons at low frequency with the ions held", "program": "The DFT code, with our own scripts for the figures over directions", "known_error": "In our tests on CdTe, ZnGeP₂, GaAs and ZnO, whose gaps in r²SCAN are under 1.5 eV, the largest entries were 1.2, 1.2, 1.35 and 3.2 times those measured with infrared light (ZnO's by Zu et al., arXiv:2304.14532), and a smaller entry was far rougher."}, "notes": ["The response has local fields but no excitons, and keeps r²SCAN's own gap, which is about 0.8 eV on its k-mesh, though a mesh can miss the band edges.", "d is half of χ⁽²⁾, in Voigt's notation with x, y and z along a, b and c. Symmetry, and Kleinman's at low frequency, gives the entries that aren't listed, and all change sign in the inverted crystal.", "A powder's d is Kurtz and Perry's root mean square over orientations, which ignores phase matching. The largest d is a size, without its sign.", "A direction in square brackets is a lattice vector's.", "The values leave out spin–orbit coupling.", "The remaining notes are on the crystal's structure and ground state.", "With spin–orbit coupling a gap in r²SCAN is usually too narrow, so it needn't be nearer the real one than the gap without."], "caution": "The crystal's structure or ground state is in some doubt; see the notes after the results.", "structure": {"cell": {"a": 6.352}, "sites": [["Sc", "4a", 0, 0, 0], ["Pt", "4c", 0.25, 0.25, 0.25], ["Sb", "4b", 0.5, 0.5, 0.5]], "relaxed_in": "r²SCAN", "starting_structure": "a calculated one from the Materials Project"}, "values": {"powder_d_pm_per_V": 370, "largest_d_with_pump_and_harmonic_polarised_alike_pm_per_V": 506, "light_polarised_for_that_d": "along [111]", "d_pm_per_V": {"d14": -438}, "refractive_index": 3.998, "miller_ratio_pm_per_V": 0.11}, "ground_state": {"method": "r²SCAN", "program": "dft", "energy_above_hull_meV_per_atom": 0, "magnetic_order": "none"}, "notes_on_the_results": {"notes": ["Miller's ratio is the powder's d over the cube of the mean linear susceptibility. The run bounds its own numerical error at 2.65 pm/V in an entry of d.", "The remaining notes are on the crystal's structure and ground state.", "Without spin–orbit coupling, a narrow gap in r²SCAN of a compound of Sb, Te, Hg or Tl can be too wide as well as too narrow."]}, "run_times": {"this_property": ["r²SCAN DFPT Raman tensors and χ⁽²⁾ with their ground state (3 atoms, 5×5×5 k-mesh, 8×8×8 k-mesh for the density and further k-points of its own for the field's response): 43 s on 16 vCPUs (AMD EPYC)."]}}